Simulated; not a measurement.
{"formula": "Ag2SiF6", "space_group": "C2/m", "property": "relaxed structure and formation energy", "method": {"name": "r²SCAN", "program": "dft", "known_error": "On oxides and halides in our tests, it missed measured formation enthalpies by 0.07 eV per atom and volumes by 1% on average. Its competing phases and elements may have used one too. Put on one zero, their energies agreed within 0.13 meV per atom in nine of ten, but about one magnetic run in fifty ended in another state."}, "notes": ["The hull is built from a list of measured and predicted phases of these elements, in the same method. Most of those were relaxed by a learned potential and then loosely by DFT, which in a few left the potential's cell as it was.", "In our tests the cohesive energies of 22 transition metals missed by 0.4 eV per atom on average, and a compound carries its elements' errors in proportion.", "A label such as F1 counts that element's sites, in the structure's order.", "The formation energy is relative to fcc Ag, diamond Si and F₂ molecules.", "r²SCAN puts Cu's and Ag's filled d levels too high, so such a compound's gap is typically 1 to 2 eV too narrow, and can close."], "values": {"formation_energy_eV_per_atom": -2.465, "energy_above_hull_meV_per_atom": 0, "cohesive_energy_eV_per_atom": 4.21, "band_gap_eV": 3.0, "gap_is_direct": false, "least_direct_gap_eV": 3.19, "density_g_per_cm3": 5.09, "volume_Å3_per_atom": 12.96, "magnetic_order": "none", "dimensions_of_bonding": 3, "is_polar": false, "nearest_neighbours_Å": {"Si–F": 1.7, "Ag–F": 2.41}, "neighbours": {"Ag": "7 F at 2.41 to 2.75 Å [2 more F at 2.93 Å]", "Si": "6 F at 1.70 Å [SiF₆ octahedron]", "F1": "1 Si at 1.70 Å and 3 Ag (1 at 2.41 and 2 at 2.75 Å)", "F2": "1 Si at 1.70 Å and 2 Ag at 2.53 and 2.55 Å"}, "shortest_distances_of_other_pairs_Å": {"Ag–Ag": 3.29, "Ag–Si": 3.35}, "lowest_mixture_of_other_formulas": [{"formula": "Ag3SiF7", "space_group": "Cm", "share_of_atoms": 0.815, "formation_energy_eV_per_atom": -2.201, "structure_is_from": "Alexandria"}, {"formula": "SiF4", "space_group": "I-43m", "share_of_atoms": 0.185, "formation_energy_eV_per_atom": -3.381, "structure_is_from": "the Materials Project"}], "energy_above_that_mixture_meV_per_atom": -45}, "structure": {"cell": {"a": 9.437, "b": 5.348, "c": 5.894, "beta": 128.36}, "sites": [["Ag", "4i", 0.222, 0, 0.7162], ["Si", "2a", 0, 0, 0], ["F", "4i", 0.219, 0, 0.3042], ["F", "8j", 0.048, 0.2238, 0.8531]], "relaxed_in": "r²SCAN", "before_relaxation": {"source": "a calculated one from the Alexandria database", "space_group": "P2_1/c", "cell": {"a": 5.802, "b": 5.923, "c": 9.787, "beta": 124.79}, "sites": [["Ag", "4e", 0.2763, 0.0468, 0.7578], ["Si", "2a", 0, 0, 0], ["F", "4e", 0.0779, 0.0664, 0.1938], ["F", "4e", 0.2308, 0.7236, 0.5843], ["F", "4e", 0.2668, 0.173, 0.0363]]}}, "notes_on_the_results": {"notes": ["DFT reaches this structure both by itself and after a learned potential has taken the relaxation's first steps. No distortion of lower symmetry was looked for, except any that an order of spins or orbitals brings, so the crystal may be unstable against one.", "The crystal's relaxation began in space group P2_1/c with 18 atoms in the primitive cell, and ended within 0.03 Å of the higher symmetry of space group C2/m.", "Through its 7 F, Ag shares edges with 4 Ag and 3 Si, and corners with 2 Ag and 1 Si. Through its 6 F, Si shares edges with 6 Ag, and corners with 2 Ag.", "Another structure of this formula, one from our own calculations in space group P-3m1, lies 3 meV per atom above the crystal, which counts as a tie, and its volume is about 8% smaller.", "No moments survive from a start with parallel spins.", "The band gap is indirect, from the zone-boundary point k = (1, 0, 0) to Γ. The least direct gap lies at Γ. Here k is in the reciprocal axes of the conventional cell."]}, "run_times": {"relaxation_and_ground_state": ["The learned potential PET-MAD, first guess at the structure, which DFT may not use (18 atoms): 18 s on 4 vCPUs (AMD EPYC).", "r²SCAN single point, 3 runs (spin-polarised): from 14 s (18 atoms, 36 k-points) to 16 s (18 atoms, 48 k-points) on 4 vCPUs, summing to 44 s.", "r²SCAN relaxation, 3 runs: from 11 s (9 atoms, 320 k-points, 2 steps) to 15 s (18 atoms, 48 k-points, 10 steps) on 16 vCPUs (AMD EPYC), summing to 38 s.", "r²SCAN relaxation, 3 runs: from 9 s (9 atoms, 75 k-points, 2 steps) to 17 s (18 atoms, 24 k-points, 10 steps) on 4 vCPUs, summing to 36 s.", "r²SCAN single point with band energies, 2 runs (9 atoms, 75 k-points): 8 s (bands at 10 k-points) and 17 s (bands at 149 k-points) on 4 vCPUs.", "Together these used 18 vCPU-minutes."]}}